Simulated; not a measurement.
{"formula": "BaEr2CuO5", "space_group": "Pnma", "property": "a calculation that gave no result", "of": "the electronic and static permittivities, Born charges and optical vibrations at Γ", "method": {"name": "the dielectric response, starting from the crystal as relaxed in B3LYP", "program": "our DFT code", "in_general": "Perturbation theory gives the electronic permittivity and, except in most magnets, the Born charges. Where it can't take the ground state's functional, another stands in. Harmonic vibrations give the ions' part. Against measurements, r²SCAN's electronic permittivity was typically 5% off (HSE06's 2%), at worst 31% high or 66% low, and the top frequency 3%. Across 120 crystals, r²SCAN's static permittivity was typically 4% off below 20, and 21% above. Our DFT code gives the electrons' response and force constants. A repeat uses VASP. Our own scripts take slopes where runs give only forces or Berry phases, impose symmetry and sum rules, find the modes, and apply Gonze and Lee's formulas.", "caveats": ["Our PAW files hold the 4f electrons of Er in the core, as those of a trivalent ion, so its 4f moments and levels are left out unless a method treats that shell by name."]}, "notes": ["Its times may leave out other runs that it had begun."], "structure": {"cell": {"a": 12.17, "b": 5.669, "c": 7.208}, "sites": [["Ba", "4c", 0.0958, 0.25, 0.0688], ["Er", "4c", 0.2132, 0.25, 0.6136], ["Er", "4c", 0.4268, 0.25, 0.8956], ["Cu", "4c", 0.3394, 0.25, 0.2817], ["O", "4c", 0.4006, 0.25, 0.5855], ["O", "8d", 0.0695, -0.0054, 0.6585], ["O", "8d", 0.2286, 0.0037, 0.3558]], "relaxed_in": "B3LYP", "starting_structure": "a measured one from the Crystallography Open Database"}, "notes_on_the_results": {"notes": ["It was stopped before it finished."]}, "run_times": {"this_calculation": ["Our DFT code, B3LYP DFPT Γ-point phonons with their ground state, unfinished (72 atoms, 4 k-points, spin-polarised): 15 h on 32 vCPUs (AMD EPYC).", "Our DFT code, B3LYP single point, unfinished (72 atoms, 6 k-points, spin-polarised): 20 h on 16 vCPUs (AMD EPYC).", "Together these used 800 vCPU-hours."]}}